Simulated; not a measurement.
{"formula": "Ca2NF", "space_group": "Fd-3m", "property": "spin–orbit splittings at the band edges", "method": {"name": "r²SCAN with spin–orbit coupling", "program": "dft", "known_error": "In our tests on 11 semiconductors with no atom heavier than tellurium, r²SCAN's split-off energies were typically 5% under the measured ones (in Carrier and Wei, arXiv:cond-mat/0403409), while its gaps are usually too narrow, and its spin splittings have had only one test against measurement (Sakano et al., arXiv:1205.3005)."}, "notes": ["The bands, and so the gap, were made self-consistent with spin–orbit coupling, with no atom moved.", "The crystal has an inversion, which with time reversal keeps every level twofold, so no band's spins are split.", "The remaining notes are on the crystal's structure and ground state.", "The gap in r²SCAN is typically 20 to 30% too narrow, by our tests."], "values": {"r²SCAN_gap_without_the_coupling_eV": 2.28, "r²SCAN_gap_with_the_coupling_eV": 2.28, "valence_top_at": "L", "conduction_bottom_at": "Γ", "valence_spin_splitting_meV": 0, "valence_spin_splitting_coefficient_α_eV_Å": 0, "conduction_spin_splitting_meV": 0, "conduction_spin_splitting_coefficient_α_eV_Å": 0}, "structure": {"origin_choice": 2, "cell": {"a": 9.93}, "sites": [["Ca", "32e", 0.2396, 0.2396, 0.2396], ["N", "16c", 0, 0, 0], ["F", "16d", 0.5, 0.5, 0.5]], "relaxed_in": "r²SCAN", "starting_structure": "a calculated one from the Open Quantum Materials Database"}, "ground_state": {"method": "r²SCAN", "program": "dft", "energy_above_hull_meV_per_atom": 0, "magnetic_order": "none"}, "notes_on_the_results": {"notes": ["Without the coupling, neither edge is a threefold level that lies clear of the other bands, so no split-off energy is given."]}, "run_times": {"this_property": ["r²SCAN+SOC single point with band energies (16 atoms, 4×4×4 k-mesh, with a search for the band edges): 88 s on 16 vCPUs (Intel Xeon)."]}}